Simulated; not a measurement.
{"formula": "SrLaVO4", "space_group": "I4mm", "property": "magnetic ground state among collinear orders", "method": {"name": "r²SCAN+U (U = 1 eV on V)", "program": "dft", "known_error": "On oxides and halides with a U in our tests, it told rightly whether a magnet has a net moment or is an antiferromagnet in 158 of 184, missed measured ordered moments by 0.3 μB on average, and gave an order to 10 of 11 that really have none. Its competing phases and elements may have used one too. Put on one zero, their energies agreed within 0.13 meV per atom in nine of ten, but about one magnetic run in fifty ended in another state."}, "notes": ["The moments are spins alone, and a site's is that within a sphere whose radius is about 0.4 of its atom's shortest bond.", "In our tests on oxides, the gap in r²SCAN with a U missed measured ones by 0.5 eV on average, and was about as often too wide as too narrow."], "caution": "Some of these results are doubtful; see the notes after them.", "structure": {"cell": {"a": 3.867, "c": 12.682}, "sites": [["Sr", "2a", 0, 0, 0], ["La", "2a", 0, 0, 0.2878], ["V", "2a", 0, 0, 0.6411], ["O", "2a", 0, 0, 0.47], ["O", "2a", 0, 0, 0.8088], ["O", "4b", 0, 0.5, 0.147]], "relaxed_in": "r²SCAN+U (U = 1 eV on V)", "starting_structure": "a calculated one from the Materials Project"}, "values": {"magnetic_order": "antiferromagnetic", "kind_of_order_is_decided_in_this_method": true, "net_moment_μB_per_formula_unit": 0.0, "site_moments_μB": {"V": [1.42, -1.42]}, "list_of_orders": [{"order": "the ground state's order (spins opposed in all of the V–V pairs at 3.88 Å and half at 6.89 Å)", "energy_meV_per_magnetic_atom": -59}, {"order": "spins opposed in half of the V–V pairs at 3.88 Å and half at 6.89 Å", "energy_meV_per_magnetic_atom": -22}, {"order": "spins opposed in none of the V–V pairs at 3.88 Å and all at 6.89 Å", "energy_meV_per_magnetic_atom": -1.3}, {"order": "parallel spins", "energy_meV_per_magnetic_atom": 0}]}, "ground_state": {"method": "r²SCAN+U", "program": "dft", "energy_above_hull_meV_per_atom": 0}, "notes_on_the_results": {"notes": ["By their coarse meshes of k-points, the list's energies can be several meV off.", "Spins are opposed in all of the V–V pairs at 3.87 Å and in none at 5.47 Å. The spins form alternating (110) layers, 2.7 Å apart. The pairs that O bridges at over 140° are V–O–V at 3.87 Å (176°), all opposed.", "This is the lowest state found from five collinear starts. The list's distances and energies, per V, are from rougher runs with fewer k-points, on the structure relaxed from parallel spins. With the two compared states relaxed and with the full k-points, this state lies 66 meV per V below parallel spins. The list leaves out the state without moments, which lies at +1114. In the list, the states at −1.3 and 0 are metals.", "The electrons with a U may settle in several states, and this is the lowest that a search found in this cell."]}}